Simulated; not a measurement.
{"formula": "Sr2FeIrO6", "space_group": "P2_1/c", "property": "orbital make-up of the electronic states", "method": {"name": "r²SCAN+U (U = 2.5 eV on Fe), with Löwdin's projections of the states", "program": "our DFT code", "known_error": "In our tests on eleven compounds of Cr to Ni, VASP's U, which acts on other orbitals than our DFT code's, gave the d states 1 to 9 points more of the valence edge, in one made the lowest empty state another band's, and moved the d states' centre up by up to 0.4 eV and the anion's p down by up to 0.6 in the five where those were compared, while another choice of orbitals often changes a share by 10 to 60% of itself."}, "notes": ["Our DFT code projects the states on free atoms' orbitals, made orthogonal by Löwdin's method, and our own script averages over energy, so counts and shares are approximate.", "A shell's centre is the mean energy of the middle 80% of its filled states, over all its element's atoms, and its marks are the means around their 10% and 90% points. Its count includes its share of the bonds, so a formally empty shell has one too.", "What a shell has below the lowest energy that is counted, as in the 2s bands of N, O and F, is left out, so its count can be short.", "Energies are from the Fermi level, and states are counted down to −12 eV. A shell may have gaps between its marks, so its centre is a mean and needn't be a level. Weight in a distant band can pull a mark far out, and the centre too.", "The U lowers the filled states of the shell that it acts on and raises the empty ones, so these figures depend on its size.", "Densities of states are of both spins, and are converged to about 5%, except beside narrow peaks and in dips. Those at the Fermi level are averaged over about 0.1 eV, so beside a steep edge they take in its tail.", "The rest of the states lies in shells that aren't named, such as most elements' outer s, or in no orbital, as between the atoms. Most metals' empty p shells aren't projected on, so their neighbours' counts and shares take in part of that weight.", "The empty d shell of Sr is projected on for the shares, and not for the counts.", "The d shell of Sr is wide enough to take in part of the neighbours' states, so its weight at the Fermi level can be too high.", "These states are calculated without spin–orbit coupling, which would split Ir 5d.", "The remaining notes are on the crystal's structure and ground state.", "The magnetic orders were compared without spin–orbit coupling, which is strong on Ir, and can change which is lowest.", "r²SCAN+U can choose the wrong magnetic order, or give one to a crystal that really has none."], "caution": "The crystal's structure or ground state is in some doubt; see the notes after the results.", "values": {"filled_shells": {"Fe 3d": {"electrons_per_atom": 5.7, "centre_eV": -6.44, "lower_mark_eV": -8.2, "upper_mark_eV": -2.6}, "Ir 5d": {"electrons_per_atom": 6.3, "centre_eV": -4.75, "lower_mark_eV": -7.4, "upper_mark_eV": -0.6}, "O 2p": {"electrons_per_atom": 5.1, "centre_eV": -3.74, "lower_mark_eV": -6.9, "upper_mark_eV": -1.6}}, "states_at_the_fermi_level_per_eV_per_atom": 0.23, "mean_states_per_eV_per_atom_in_ranges_from_the_fermi_level": {"−1.5 to 0 eV": 0.3, "−0.3 to 0 eV": 0.17, "0 to 0.3 eV": 0.26, "0 to 1.5 eV": 0.13}, "shares_at_the_fermi_level_percent": {"Ir 5d": 50, "O 2p": 37, "Fe 3d": 8, "Sr 4d": 3, "the rest": 3}, "states_at_the_fermi_level_per_eV_per_atom_of_its_element": {"Sr 4d": 0.033, "Fe 3d": 0.18, "Ir 5d": 1.16, "O 2p": 0.14}}, "structure": {"cell": {"a": 5.588, "b": 5.552, "c": 9.636, "beta": 125.41}, "sites": [["Sr", "4e", 0.2515, 0.0084, 0.75], ["Fe", "2a", 0, 0, 0], ["Ir", "2d", 0.5, 0, 0.5], ["O", "4e", 0.2094, 0.0017, 0.2527], ["O", "4e", 0.2621, 0.7341, 0.0223], ["O", "4e", 0.2886, 0.2392, 0.0223]], "relaxed_in": "r²SCAN+U (U = 2.5 eV on Fe)", "starting_structure": "a calculated one from the Alexandria database"}, "ground_state": {"method": "r²SCAN+U", "program": "our DFT code", "energy_above_hull_meV_per_atom": 0, "magnetic_order": "ferromagnetic"}, "notes_on_the_results": {"notes": ["Within 1.5 eV of the Fermi level the density of states, per eV and atom and averaged over about 0.1 eV, is highest (0.50) at −0.80 eV. It stays above half of that from −1.13 to −0.43 eV. Unaveraged, it is under 0.002, as in a gap or a very light band, from about +0.78 to +1.48 eV.", "The remaining notes are on the crystal's structure and ground state.", "The electrons with a U may settle in several states, and this is the lowest that a search found in this cell.", "The crystal comes out as a metal with its U, which suits insulators: a U favours moments, and an order of charges or orbitals that would open a gap can be missed."]}, "run_times": {"this_property": ["Our DFT code, r²SCAN+U single point with density of states, 2 runs (20 atoms, 245 k-points, 1,296-point k-mesh for the density of states, spin-polarised): 3.0 to 5.2 min each on 16 vCPUs (AMD EPYC).", "Of these, the runs added for the analysis of the shells (methods run: r²SCAN+U) used 48 vCPU-minutes.", "Of these, the runs added for the analysis of the Fermi level (methods run: r²SCAN+U) used 84 vCPU-minutes.", "A calculation may also rest on runs that weren't added for it."]}}